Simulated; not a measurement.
{"formula": "Cs2NaAsO4", "space_group": "P2_1/m", "property": "infrared spectrum", "method": {"name": "r²SCAN, from the harmonic vibrations at Γ and the Born charges", "program": "dft", "known_error": "In our tests of r²SCAN on 200 measured infrared and Raman lines of 41 crystals, half of the frequencies were within 1.6% and nine in ten within 7%, soft ones worst, but no intensity was compared with a measurement."}, "notes": ["By symmetry, the optical modes are 15Ag + 9Bg, seen in Raman spectra alone; and 8Au + 13Bu, seen in infrared spectra alone.", "Only a few kinds of bond are examined in naming a mode's motion, so it may also stretch others.", "The lines are at their harmonic, transverse frequencies. Stability away from Γ wasn't calculated. Intensities are areas, averaged over directions and for a mole of the formula as it's written. A relative one has the largest as 100, and is null where symmetry forbids the line. Brackets give the direction of the field that is absorbed. Only the main shares of the kinetic energy are given.", "The remaining notes are on the crystal's structure and ground state.", "The gap in r²SCAN is typically 20 to 30% too narrow, by our tests."], "caution": "Some of these results are doubtful; see the notes after them.", "structure": {"cell": {"a": 6.052, "b": 6.158, "c": 8.29, "beta": 92.25}, "sites": [["Cs", "2e", 0.1639, 0.25, 0.1878], ["Cs", "2e", 0.7017, 0.25, 0.4934], ["Na", "2e", 0.6389, 0.25, 0.9775], ["As", "2e", 0.2132, 0.25, 0.7613], ["O", "2e", 0.2023, 0.25, 0.5567], ["O", "2e", 0.9526, 0.25, 0.8306], ["O", "4f", 0.3543, 0.0283, 0.8325]], "relaxed_in": "r²SCAN", "starting_structure": "a measured one from the Crystallography Open Database"}, "values": {"infrared_active_lines": 21, "strongest_line_cm-1": 772, "its_intensity_km_per_mol": 534, "total_intensity_km_per_mol": 2779, "highest_polar_longitudinal_frequency_cm-1": 836, "lines": [{"frequency_cm-1": 41, "symmetry": "Ag", "relative_intensity": null, "raman_active": true, "kinetic_energy": "Cs 87%"}, {"frequency_cm-1": 44, "symmetry": "Bg", "relative_intensity": null, "raman_active": true, "kinetic_energy": "Cs 82%"}, {"frequency_cm-1": 51, "symmetry": "Ag", "relative_intensity": null, "raman_active": true, "kinetic_energy": "Cs 84%"}, {"frequency_cm-1": 60, "symmetry": "Bu (⊥ b)", "relative_intensity": 4, "raman_active": false, "kinetic_energy": "Cs 87%"}, {"frequency_cm-1": 60, "symmetry": "Au (∥ b)", "relative_intensity": 0, "raman_active": false, "kinetic_energy": "Cs 98%"}, {"frequency_cm-1": 66, "symmetry": "Bg", "relative_intensity": null, "raman_active": true, "kinetic_energy": "Cs 65%, As 20%, O 15%"}, {"frequency_cm-1": 70, "symmetry": "Ag", "relative_intensity": null, "raman_active": true, "kinetic_energy": "Cs 96%"}, {"frequency_cm-1": 78, "symmetry": "Bu (⊥ b)", "relative_intensity": 4, "raman_active": false, "kinetic_energy": "Cs 70%, O 16%"}, {"frequency_cm-1": 78, "symmetry": "Ag", "relative_intensity": null, "raman_active": true, "kinetic_energy": "Cs 81%"}, {"frequency_cm-1": 83, "symmetry": "Bu (⊥ b)", "relative_intensity": 6, "raman_active": false, "kinetic_energy": "Cs 69%, O 16%"}, {"frequency_cm-1": 85, "symmetry": "Au (∥ b)", "relative_intensity": 10, "raman_active": false, "kinetic_energy": "O 35%, Cs 33%, As 22%"}, {"frequency_cm-1": 93, "symmetry": "Ag", "relative_intensity": null, "raman_active": true, "kinetic_energy": "Cs 40%, O 34%, As 24%"}, {"frequency_cm-1": 97, "symmetry": "Bu (⊥ b)", "relative_intensity": 15, "raman_active": false, "kinetic_energy": "Cs 41%, As 27%, O 25%"}, {"frequency_cm-1": 98, "symmetry": "Bg", "relative_intensity": null, "raman_active": true, "kinetic_energy": "O 42%, Cs 36%, As 21%"}, {"frequency_cm-1": 111, "symmetry": "Bg", "relative_intensity": null, "raman_active": true, "kinetic_energy": "O 72%", "motion": "turns AsO₄ groups"}, {"frequency_cm-1": 113, "symmetry": "Au (∥ b)", "relative_intensity": 3, "raman_active": false, "kinetic_energy": "O 91%", "motion": "turns AsO₄ groups"}, {"frequency_cm-1": 117, "symmetry": "Au (∥ b)", "relative_intensity": 5, "raman_active": false, "kinetic_energy": "O 91%", "motion": "turns AsO₄ groups"}, {"frequency_cm-1": 134, "symmetry": "Ag", "relative_intensity": null, "raman_active": true, "kinetic_energy": "O 50%, As 45%", "motion": "shifts AsO₄ groups"}, {"frequency_cm-1": 144, "symmetry": "Bg", "relative_intensity": null, "raman_active": true, "kinetic_energy": "O 96%", "motion": "turns AsO₄ groups"}, {"frequency_cm-1": 150, "symmetry": "Ag", "relative_intensity": null, "raman_active": true, "kinetic_energy": "O 65%, As 19%"}, {"frequency_cm-1": 152, "symmetry": "Bu (⊥ b)", "relative_intensity": 3, "raman_active": false, "kinetic_energy": "O 88%", "motion": "turns AsO₄ groups"}, {"frequency_cm-1": 191, "symmetry": "Au (∥ b)", "relative_intensity": 16, "raman_active": false, "kinetic_energy": "Na 78%, O 16%"}, {"frequency_cm-1": 192, "symmetry": "Ag", "relative_intensity": null, "raman_active": true, "kinetic_energy": "Na 93%"}, {"frequency_cm-1": 210, "symmetry": "Bg", "relative_intensity": null, "raman_active": true, "kinetic_energy": "Na 89%"}, {"frequency_cm-1": 213, "symmetry": "Bu (⊥ b)", "relative_intensity": 31, "raman_active": false, "kinetic_energy": "Na 84%"}, {"frequency_cm-1": 215, "symmetry": "Ag", "relative_intensity": null, "raman_active": true, "kinetic_energy": "Na 89%"}, {"frequency_cm-1": 224, "symmetry": "Bu (⊥ b)", "relative_intensity": 14, "raman_active": false, "kinetic_energy": "Na 86%"}, {"frequency_cm-1": 297, "symmetry": "Au (∥ b)", "relative_intensity": 0, "raman_active": false, "kinetic_energy": "O 99%", "motion": "bends AsO₄ groups"}, {"frequency_cm-1": 304, "symmetry": "Bg", "relative_intensity": null, "raman_active": true, "kinetic_energy": "O 100%", "motion": "bends AsO₄ groups"}, {"frequency_cm-1": 327, "symmetry": "Bu (⊥ b)", "relative_intensity": 0, "raman_active": false, "kinetic_energy": "O 99%", "motion": "bends AsO₄ groups"}, {"frequency_cm-1": 327, "symmetry": "Ag", "relative_intensity": null, "raman_active": true, "kinetic_energy": "O 99%", "motion": "bends AsO₄ groups"}, {"frequency_cm-1": 372, "symmetry": "Au (∥ b)", "relative_intensity": 40, "raman_active": false, "kinetic_energy": "O 73%, As 27%", "motion": "bends AsO₄ groups"}, {"frequency_cm-1": 378, "symmetry": "Bu (⊥ b)", "relative_intensity": 49, "raman_active": false, "kinetic_energy": "O 74%, As 25%", "motion": "bends AsO₄ groups"}, {"frequency_cm-1": 380, "symmetry": "Bg", "relative_intensity": null, "raman_active": true, "kinetic_energy": "O 72%, As 25%", "motion": "bends AsO₄ groups"}, {"frequency_cm-1": 395, "symmetry": "Bu (⊥ b)", "relative_intensity": 38, "raman_active": false, "kinetic_energy": "O 71%, As 28%", "motion": "bends AsO₄ groups"}, {"frequency_cm-1": 395, "symmetry": "Ag", "relative_intensity": null, "raman_active": true, "kinetic_energy": "O 75%, As 24%", "motion": "bends AsO₄ groups"}, {"frequency_cm-1": 400, "symmetry": "Ag", "relative_intensity": null, "raman_active": true, "kinetic_energy": "O 79%, As 20%", "motion": "bends AsO₄ groups"}, {"frequency_cm-1": 772, "symmetry": "Au (∥ b)", "relative_intensity": 100, "raman_active": false, "kinetic_energy": "O 79%, As 21%", "motion": "stretches As–O antisymmetrically"}, {"frequency_cm-1": 789, "symmetry": "Bg", "relative_intensity": null, "raman_active": true, "kinetic_energy": "O 80%, As 20%", "motion": "stretches As–O antisymmetrically"}, {"frequency_cm-1": 794, "symmetry": "Bu (⊥ b)", "relative_intensity": 84, "raman_active": false, "kinetic_energy": "O 81%, As 19%", "motion": "stretches As–O antisymmetrically"}, {"frequency_cm-1": 795, "symmetry": "Ag", "relative_intensity": null, "raman_active": true, "kinetic_energy": "O 81%, As 19%", "motion": "stretches As–O antisymmetrically"}, {"frequency_cm-1": 796, "symmetry": "Ag", "relative_intensity": null, "raman_active": true, "kinetic_energy": "O 95%", "motion": "stretches As–O"}, {"frequency_cm-1": 798, "symmetry": "Bu (⊥ b)", "relative_intensity": 46, "raman_active": false, "kinetic_energy": "O 90%", "motion": "stretches As–O"}, {"frequency_cm-1": 800, "symmetry": "Bu (⊥ b)", "relative_intensity": 53, "raman_active": false, "kinetic_energy": "O 88%", "motion": "stretches As–O"}, {"frequency_cm-1": 814, "symmetry": "Ag", "relative_intensity": null, "raman_active": true, "kinetic_energy": "O 81%, As 19%", "motion": "stretches As–O antisymmetrically"}]}, "ground_state": {"method": "r²SCAN", "program": "dft", "energy_above_hull_meV_per_atom": 0, "magnetic_order": "none"}, "notes_on_the_results": {"notes": ["The second strongest line, at 794 cm⁻¹, is 84% as strong as the strongest, so a small error could make them change places.", "The Born charges, as means over directions and each element's atoms, are 1.33 for Cs, 1.15 for Na, 2.93 for As and −1.69 for O. A line's dipole needn't follow from the mean Born charges, since their principal values run from −2.27 to −1.29 for O."]}, "run_times": {"this_property": ["r²SCAN DFPT Γ-point phonons, permittivity and Born charges with their ground state (16 atoms, 36 k-points, further k-points of its own for the field's response): 30 s on 16 vCPUs (AMD EPYC)."]}}